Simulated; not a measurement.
{"subject": "A step of wet etching: the Sc–O bond of Sc(OH)F(H₂O)–OSc(OH)₂(H₂O), attacked in water by H₃PO₄, with 3 further water molecules", "context": "The cluster is a free molecule that stands for one site of Sc₂O₃, with no lattice to hold it. A metal starts with at most four neighbours here, fewer than it has in many solids, and so may react far more easily than its film. Its levels include its uptake of water, which is taken to be fast, so they aren't like for like with a nonmetal's. It can take up only the case's own few waters, which it shares with any second metal, so it may still have too few. The etchant is met in hot phosphoric acid. Clusters and etchants are crossed systematically, so this needn't be a workable etch, and one step's rate isn't a film's etch rate.", "cluster_smiles": "[OH][Sc]([OH])(<-[OH2])[O:2][Sc:1]([OH])(<-[OH2])[F]", "etchant_smiles": "[OH:3]P(O)(O)=O", "numbered_atoms": "1 is the centre, 2 leaves it, and 3 or an atom like it attacks. Protons on N, O, S and halogens are free to move, so the names are of the starting forms.", "total_charge": 0, "method": {"search": "A learned potential (OrbMol-v2), with a correction for the solvent that we fitted to DFT, searched at random for the complexes, intermediates and saddles, with protons passing directly or by way of the other molecules. It kept only paths on which the named etchant breaks the named bond, though a water may bind the centre too, and which leave the cluster's other bonds whole. So an attack by another of the molecules, on another bond or on a capping group may be faster. It also left out structures with a further bridge to a metal, which can be much lower. Most of that search ran on a quicker network that we taught to copy the potential, which then refined the lowest. A second search tried more of the waters on each metal, and other ways of sharing them and their protons, at the minima and saddles of the likelier paths, and a third did so again at those that then seemed to decide the barrier. DFT converged those that seemed clearly lower, and ωB97M-V chose among them. B3LYP-D4 binds each of a metal's ligands about 10 kJ/mol more weakly than ωB97M-V. That, and its liking for H₃O⁺, were then allowed for in choosing those forms, the paths and the side wells. All structures are closed shells, so no path by way of radicals, or of the solid's own electrons and holes, was searched.", "structures_and_vibrations": "B3LYP-D4 in PySCF, in a C-PCM continuum of water with SMD's radii (but at least 2 Å for metals), then converged the lowest candidates, followed each saddle downhill to both its ends by relaxations in short steps, and gave the vibrations, by differences of its forces. Its basis is def2-SVP on H to F, and def2-TZVP on heavier atoms without the main groups' f functions, with diffuse functions on N, chalcogens and halogens. Every structure, vibration and energy here is from DFT or beyond. ", "energies": "Final energies are single points by PySCF, in the def2-TZVPD basis with density fitting, in SMD's continuum of water at 25 °C, with SMD18's radii for Br and I and at least 2 Å for each metal. Elements past Kr have def2's scalar-relativistic core potentials, and there is no other relativity, no spin–orbit coupling and no counterpoise correction. The second continuum is C-PCM, with 1.2 times the van der Waals radii (1.32 Å for H, and at least 2.4 Å for metals) and no surface tensions. The values in a vacuum are on the same structures. There most ions with two or more negative charges don't bind their last electrons, which only the basis holds in. CCSD(T) is a composite estimate of its basis limit in a vacuum, with ωB97M-V's solvation energy added: Hartree–Fock in quadruple zeta, MP2's correlation extrapolated from triple and quadruple zeta (both by PySCF), and Psi4's DLPNO-CCSD(T) less its local MP2 in triple zeta, with its normal cut-offs, but for a tight one on pairs and looser ones on triples. The bases are jun-cc-pV(n+d)Z for H, B to F and Al to Cl, cc-pwCVnZ for the d block, and aug-cc-pwCVnZ less its highest diffuse shell for the heavier p block, with core potentials from Cu on. The d block's outer cores and the heavier p block's d shells are correlated, and other cores are frozen. On 14 small reactions of ours, the local approximation was 0.014 eV (0.6% of their mean size) from canonical CCSD(T) on average, and at most 0.04 eV (3%), and bound every complex a little too weakly.", "charges_and_bond_orders": "Charges, Wiberg's bond orders (both in intrinsic atomic orbitals) and frontier levels are ωB97M-V's in SMD. Atoms are numbered by their lines in that point's own structure, and angles are in degrees.", "free_energies": "A free energy adds to each method's energy the zero-point and thermal terms of a rigid rotor and harmonic oscillator, with Grimme's free-rotor entropy for soft modes, at 1 mol/L. Each state is the lowest arrangement that was found for it, with no symmetry number or entropy of conformers, so values are for one bond. Changes of conformer and of hydrogen bonds, the moves of protons away from an intermediate's centre or within the reactants' and products' complexes, and a metal's uptake of water are all taken to be fast.", "barriers_and_rates": "The barrier is the largest rise in free energy along the path, from the separate reactants, their complex, or any intermediate that is reached before that rise's top. B3LYP-D4, with estimated thermal terms, judges which minima off the path are so reached. But where such a minimum seemed deep enough to raise the barrier, and its way in lay within about 30 kJ/mol of that top, ωB97M-V at 25 °C settles it for all methods. Every method's barrier is along the path that is lowest by ωB97M-V, which needn't be its own lowest. Rates are Eyring's, with no tunnelling or recrossing. The continuum is that of pure water at 25 °C at every temperature, which is a rough stand-in for a hot or concentrated bath, and its own entropy is counted in the energy. Bringing molecules together costs a gas's entropy here, so a barrier from the separate reactants probably grows too fast with temperature, by roughly 15 kJ/mol in 100 K, and these rates give no reliable activation energy."}, "known_errors": "These calculations missed their check against measurements, in every method. On 31 measured rates of molecules in water, ωB97M-V's barriers are 13 kJ/mol (17%) off on average, which is over a hundredfold in rate. It orders 49 of 53 clearly different pairs of molecules' rates rightly, but its differences are about as far off as the measured ones are large. Against 19 etch rates of Si, Ge and their compounds, each taken as one site's barrier, it's 27 kJ/mol (30%) off, and orders only 16 of 21 clear pairs rightly, so it doesn't predict selectivities. Its 22 activation energies are 30 kJ/mol (51%) too low on average. No molecule tested an oxidation, fluoride's attack on Si, or any bond of Si or Ge but Si–O, and nothing tested HfO₂, ZrO₂, a low-k film or any III–V compound but AlN. For metals, ωB97M-V's barriers are 15 kJ/mol (29%) too low on average for eight exchanges on dissolved Al and Ga. Against nine etch rates of metals' oxides they are 44 (54%) too low, and order only 8 of 14 clear pairs rightly. In our own tests, three new searches in place of the one, with an earlier and less thorough way of following them up, moved 102 barriers by 4 kJ/mol (6%) on average, 13 of them by over 10, and by at most 26. Converging and vibrating the structures again in a triple-zeta basis on every atom moved 21 smaller cases' barriers by 1.2 kJ/mol (1.4%) on average, and by at most 4. The forces leave out the grid's response. Adding it, on a finer grid, moved 34 structures' free energies by 0.3 kJ/mol on average (0.4% of a typical barrier), and by at most 3.", "separate_reactants": {"about": "The zero of every level is the cluster alone at 1 mol/L, and the etchant together with its waters at 1 mol/L, each in the continuum. The cluster's form has OH(Sc) and OH(Sc)(Sc) in place of the named form's O(Sc)(Sc) and OH₂(Sc), since none was found that is clearly lower by ωB97M-V. Its metal has taken up no more water there, so the other levels include any that it then binds.", "cluster": {"centre": "Sc6", "centre's_charge": 1.51, "centre's_neighbours": [{"atoms": "Sc6–O5", "group": "OH(Sc), which leaves", "length_ang": 2.064, "bond_order": 0.48, "charge": -0.85, "hydrogen_bonds_accepted": 0}, {"atoms": "Sc6–O7", "group": "OH", "length_ang": 1.941, "bond_order": 0.8, "charge": -0.92, "hydrogen_bonds_accepted": 0, "angle_from_the_leaving_atom": 111}, {"atoms": "Sc6–O8", "group": "OH", "length_ang": 2.0, "bond_order": 0.62, "charge": -0.88, "hydrogen_bonds_accepted": 1, "angle_from_the_leaving_atom": 102}, {"atoms": "Sc6–F9", "group": "F", "length_ang": 1.921, "bond_order": 0.65, "charge": -0.63, "hydrogen_bonds_accepted": 0, "angle_from_the_leaving_atom": 110}], "highest_filled_eV": -10.914, "lowest_empty_eV": 0.464, "imaginary_modes_counted_as_real_per_cm": ["29i"]}, "etchant_with_its_waters": {"molecules": "H₃PO₄ + 3 H₂O", "highest_filled_eV": -11.023, "imaginary_modes_counted_as_real_per_cm": ["14i"]}}, "mechanism": "binding first: the metal takes a new group, beside its waters or in place of one, and the bond breaks afterwards", "lowest_path_found": [{"point": "the reactants' complex", "molecules": "Sc₂H₁₅O₉F²⁺ + HPO₄²⁻", "free_energy_at_25_C_kJ_per_mol": {"ωB97M-V": -123.1, "PBE0-D3(BJ)": -112.0, "r²SCAN-D4": -125.5, "LC-ωPBE-D3(BJ)": -121.0, "ωB97M-V in C-PCM": -127.8}, "energy_without_thermal_terms_by_ωB97M-V_kJ_per_mol": -214.2, "centre": "Sc6", "centre's_charge": 1.41, "centre's_neighbours": [{"atoms": "Sc6–O5", "group": "OH(Sc), which leaves", "length_ang": 2.105, "bond_order": 0.46, "charge": -0.82, "hydrogen_bonds_accepted": 0}, {"atoms": "Sc6–O7", "group": "OH₂", "length_ang": 2.205, "bond_order": 0.31, "charge": -0.74, "hydrogen_bonds_accepted": 0, "angle_from_the_leaving_atom": 94}, {"atoms": "Sc6–F9", "group": "F", "length_ang": 1.932, "bond_order": 0.66, "charge": -0.61, "hydrogen_bonds_accepted": 0, "angle_from_the_leaving_atom": 98}, {"atoms": "Sc6–O15", "group": "OH₂", "length_ang": 2.238, "bond_order": 0.3, "charge": -0.7, "hydrogen_bonds_accepted": 0, "angle_from_the_leaving_atom": 168}, {"atoms": "Sc6–O16", "group": "OH", "length_ang": 2.033, "bond_order": 0.59, "charge": -0.88, "hydrogen_bonds_accepted": 1, "angle_from_the_leaving_atom": 91}, {"atoms": "Sc6–O17", "group": "OH₂", "length_ang": 2.221, "bond_order": 0.32, "charge": -0.73, "hydrogen_bonds_accepted": 0, "angle_from_the_leaving_atom": 83}]}, {"point": "saddle 1", "what": "Between the two ends of its descents, Sc6–O14 forms.", "unstable_mode_per_cm": "64i", "that_mode_mostly_changes": ["Sc6–O14"], "free_energy_at_25_C_kJ_per_mol": {"ωB97M-V": -114.0, "PBE0-D3(BJ)": -101.2, "r²SCAN-D4": -115.0, "LC-ωPBE-D3(BJ)": -110.4, "ωB97M-V in C-PCM": -132.8}, "energy_without_thermal_terms_by_ωB97M-V_kJ_per_mol": -204.7, "centre": "Sc6", "centre's_charge": 1.46, "centre's_neighbours": [{"atoms": "Sc6–O5", "group": "OH(Sc), which leaves", "length_ang": 2.06, "bond_order": 0.5, "charge": -0.82, "hydrogen_bonds_accepted": 0}, {"atoms": "Sc6–O3", "group": "OH", "length_ang": 2.006, "bond_order": 0.64, "charge": -0.86, "hydrogen_bonds_accepted": 1, "angle_from_the_leaving_atom": 92}, {"atoms": "Sc6–O7", "group": "OH₂", "length_ang": 2.206, "bond_order": 0.33, "charge": -0.74, "hydrogen_bonds_accepted": 0, "angle_from_the_leaving_atom": 86}, {"atoms": "Sc6–F9", "group": "F", "length_ang": 1.909, "bond_order": 0.7, "charge": -0.59, "hydrogen_bonds_accepted": 0, "angle_from_the_leaving_atom": 114}, {"atoms": "Sc6–O14", "group": "O(P)", "length_ang": 3.076, "bond_order": 0.06, "charge": -1.01, "hydrogen_bonds_accepted": 2, "angle_from_the_leaving_atom": 80}, {"atoms": "Sc6–O16", "group": "OH₂", "length_ang": 2.187, "bond_order": 0.33, "charge": -0.75, "hydrogen_bonds_accepted": 0, "angle_from_the_leaving_atom": 134}]}, {"point": "intermediate 1", "what": "an intermediate with the bond whole, and a new group other than water on the metal", "molecules": "Sc₂H₁₆PO₁₃F", "free_energy_at_25_C_kJ_per_mol": {"ωB97M-V": -163.2, "PBE0-D3(BJ)": -135.4, "r²SCAN-D4": -154.6, "LC-ωPBE-D3(BJ)": -152.1, "ωB97M-V in C-PCM": -189.9}, "energy_without_thermal_terms_by_ωB97M-V_kJ_per_mol": -258.8, "centre": "Sc6", "centre's_charge": 1.37, "centre's_neighbours": [{"atoms": "Sc6–O5", "group": "OH(Sc), which leaves", "length_ang": 2.102, "bond_order": 0.46, "charge": -0.81, "hydrogen_bonds_accepted": 0}, {"atoms": "Sc6–O7", "group": "OH", "length_ang": 2.053, "bond_order": 0.55, "charge": -0.87, "hydrogen_bonds_accepted": 2, "angle_from_the_leaving_atom": 88}, {"atoms": "Sc6–O8", "group": "OH₂", "length_ang": 2.247, "bond_order": 0.3, "charge": -0.7, "hydrogen_bonds_accepted": 0, "angle_from_the_leaving_atom": 177}, {"atoms": "Sc6–F9", "group": "F", "length_ang": 1.953, "bond_order": 0.61, "charge": -0.64, "hydrogen_bonds_accepted": 0, "angle_from_the_leaving_atom": 98}, {"atoms": "Sc6–O14", "group": "O(P)", "length_ang": 2.097, "bond_order": 0.45, "charge": -1.02, "hydrogen_bonds_accepted": 0, "angle_from_the_leaving_atom": 96}, {"atoms": "Sc6–O15", "group": "OH₂", "length_ang": 2.263, "bond_order": 0.29, "charge": -0.73, "hydrogen_bonds_accepted": 0, "angle_from_the_leaving_atom": 86}]}, {"point": "saddle 2", "what": "Between the two ends of its descents, Sc6–O14 forms.", "unstable_mode_per_cm": "61i", "that_mode_mostly_changes": ["Sc6–O14"], "free_energy_at_25_C_kJ_per_mol": {"ωB97M-V": -135.6, "PBE0-D3(BJ)": -117.7, "r²SCAN-D4": -132.0, "LC-ωPBE-D3(BJ)": -128.2, "ωB97M-V in C-PCM": -153.8}, "energy_without_thermal_terms_by_ωB97M-V_kJ_per_mol": -227.4, "centre": "Sc6", "centre's_charge": 1.39, "centre's_neighbours": [{"atoms": "Sc6–O5", "group": "OH(Sc), which leaves", "length_ang": 2.107, "bond_order": 0.45, "charge": -0.81, "hydrogen_bonds_accepted": 0}, {"atoms": "Sc6–O7", "group": "OH₂", "length_ang": 2.224, "bond_order": 0.32, "charge": -0.73, "hydrogen_bonds_accepted": 0, "angle_from_the_leaving_atom": 167}, {"atoms": "Sc6–F9", "group": "F", "length_ang": 1.988, "bond_order": 0.51, "charge": -0.61, "hydrogen_bonds_accepted": 1, "angle_from_the_leaving_atom": 88}, {"atoms": "Sc6–O13", "group": "O(P)", "length_ang": 2.079, "bond_order": 0.48, "charge": -1.01, "hydrogen_bonds_accepted": 0, "angle_from_the_leaving_atom": 89}, {"atoms": "Sc6–O14", "group": "O(P)", "length_ang": 3.023, "bond_order": 0.07, "charge": -1.02, "hydrogen_bonds_accepted": 2, "angle_from_the_leaving_atom": 84}, {"atoms": "Sc6–O17", "group": "OH", "length_ang": 1.942, "bond_order": 0.83, "charge": -0.9, "hydrogen_bonds_accepted": 0, "angle_from_the_leaving_atom": 100}]}, {"point": "intermediate 2", "what": "an intermediate with the bond whole, and a new group other than water on the metal", "molecules": "Sc₂H₁₄PO₁₂F + H₂O", "free_energy_at_25_C_kJ_per_mol": {"ωB97M-V": -159.1, "PBE0-D3(BJ)": -137.8, "r²SCAN-D4": -155.2, "LC-ωPBE-D3(BJ)": -151.1, "ωB97M-V in C-PCM": -166.8}, "energy_without_thermal_terms_by_ωB97M-V_kJ_per_mol": -257.2, "centre": "Sc6", "centre's_charge": 1.39, "centre's_neighbours": [{"atoms": "Sc6–O5", "group": "OH(Sc), which leaves", "length_ang": 2.092, "bond_order": 0.47, "charge": -0.81, "hydrogen_bonds_accepted": 0}, {"atoms": "Sc6–O7", "group": "OH₂", "length_ang": 2.213, "bond_order": 0.32, "charge": -0.7, "hydrogen_bonds_accepted": 0, "angle_from_the_leaving_atom": 86}, {"atoms": "Sc6–F9", "group": "F", "length_ang": 1.987, "bond_order": 0.53, "charge": -0.6, "hydrogen_bonds_accepted": 1, "angle_from_the_leaving_atom": 90}, {"atoms": "Sc6–O13", "group": "O(P)", "length_ang": 2.103, "bond_order": 0.48, "charge": -1.05, "hydrogen_bonds_accepted": 0, "angle_from_the_leaving_atom": 91}, {"atoms": "Sc6–O14", "group": "O(P)", "length_ang": 2.115, "bond_order": 0.45, "charge": -0.99, "hydrogen_bonds_accepted": 1, "angle_from_the_leaving_atom": 96}, {"atoms": "Sc6–O17", "group": "OH₂", "length_ang": 2.193, "bond_order": 0.35, "charge": -0.72, "hydrogen_bonds_accepted": 0, "angle_from_the_leaving_atom": 169}]}, {"point": "saddle 3", "what": "Between the two ends of its descents, Sc6–O5 breaks.", "unstable_mode_per_cm": "98i", "that_mode_mostly_changes": ["O5–Sc6"], "free_energy_at_25_C_kJ_per_mol": {"ωB97M-V": -112.2, "PBE0-D3(BJ)": -88.1, "r²SCAN-D4": -110.9, "LC-ωPBE-D3(BJ)": -102.1, "ωB97M-V in C-PCM": -141.0}, "energy_without_thermal_terms_by_ωB97M-V_kJ_per_mol": -210.4, "centre": "Sc6", "centre's_charge": 1.4, "centre's_neighbours": [{"atoms": "Sc6–O5", "group": "OH(Sc), which leaves", "length_ang": 2.782, "bond_order": 0.12, "charge": -0.84, "hydrogen_bonds_accepted": 1}, {"atoms": "Sc6–O7", "group": "OH", "length_ang": 2.032, "bond_order": 0.57, "charge": -0.88, "hydrogen_bonds_accepted": 1, "angle_from_the_leaving_atom": 83}, {"atoms": "Sc6–F9", "group": "F", "length_ang": 1.945, "bond_order": 0.63, "charge": -0.62, "hydrogen_bonds_accepted": 0, "angle_from_the_leaving_atom": 136}, {"atoms": "Sc6–O13", "group": "O(P)", "length_ang": 2.165, "bond_order": 0.41, "charge": -1.03, "hydrogen_bonds_accepted": 0, "angle_from_the_leaving_atom": 75}, {"atoms": "Sc6–O14", "group": "O(P)", "length_ang": 2.269, "bond_order": 0.29, "charge": -1.0, "hydrogen_bonds_accepted": 1, "angle_from_the_leaving_atom": 75}, {"atoms": "Sc6–O15", "group": "OH₂", "length_ang": 2.277, "bond_order": 0.29, "charge": -0.7, "hydrogen_bonds_accepted": 0, "angle_from_the_leaving_atom": 146}, {"atoms": "Sc6–O17", "group": "OH₂", "length_ang": 2.242, "bond_order": 0.31, "charge": -0.74, "hydrogen_bonds_accepted": 0, "angle_from_the_leaving_atom": 59}]}, {"point": "the products' complex", "molecules": "ScH₉PO₈F + ScH₇O₅", "free_energy_at_25_C_kJ_per_mol": {"ωB97M-V": -119.6, "PBE0-D3(BJ)": -106.8, "r²SCAN-D4": -121.8, "LC-ωPBE-D3(BJ)": -115.5, "ωB97M-V in C-PCM": -127.4}, "energy_without_thermal_terms_by_ωB97M-V_kJ_per_mol": -216.7, "centre": "Sc6", "centre's_charge": 1.43, "centre's_neighbours": [{"atoms": "Sc6–O5", "group": "OH₂(Sc), which leaves", "length_ang": 5.428, "bond_order": 0, "charge": -0.74, "hydrogen_bonds_accepted": 0}, {"atoms": "Sc6–O1", "group": "OH₂", "length_ang": 2.222, "bond_order": 0.32, "charge": -0.7, "hydrogen_bonds_accepted": 0}, {"atoms": "Sc6–O7", "group": "OH₂", "length_ang": 2.135, "bond_order": 0.41, "charge": -0.73, "hydrogen_bonds_accepted": 0}, {"atoms": "Sc6–F9", "group": "F", "length_ang": 1.921, "bond_order": 0.68, "charge": -0.6, "hydrogen_bonds_accepted": 0}, {"atoms": "Sc6–O14", "group": "O(P)", "length_ang": 2.035, "bond_order": 0.54, "charge": -0.95, "hydrogen_bonds_accepted": 1}, {"atoms": "Sc6–O15", "group": "OH₂", "length_ang": 2.199, "bond_order": 0.34, "charge": -0.73, "hydrogen_bonds_accepted": 0}, {"atoms": "Sc6–O17", "group": "OH₂", "length_ang": 2.208, "bond_order": 0.31, "charge": -0.74, "hydrogen_bonds_accepted": 0}]}], "barrier": {"at_25_C_kJ_per_mol": {"ωB97M-V": 51.0, "PBE0-D3(BJ)": 49.8, "r²SCAN-D4": 44.3, "LC-ωPBE-D3(BJ)": 50.1, "ωB97M-V in C-PCM": 62.5}, "range_over_the_methods_kJ_per_mol": 18.2, "that_range_as_percent_of_ωB97M-V's_barrier": 36, "by_ωB97M-V_it_runs": "from intermediate 1 to saddle 3", "its_parts_by_ωB97M-V_kJ_per_mol": {"energy_in_a_vacuum": 54.7, "the_continuum": -6.3, "zero_point_energy": -1.7, "thermal_enthalpy": -3.6, "minus_T_times_entropy": 7.9}, "the_same_rise_by_the_structures'_B3LYP-D4_kJ_per_mol": 58.2}, "rates": [{"celsius": 25, "barrier_by_ωB97M-V_kJ_per_mol": 51.0, "log10_of_the_rate_per_second_with_1_mol_per_L_of_etchant": {"ωB97M-V": 3.9, "PBE0-D3(BJ)": 4.1, "r²SCAN-D4": 5.0, "LC-ωPBE-D3(BJ)": 4.0, "ωB97M-V in C-PCM": 1.8}}, {"celsius": 80, "barrier_by_ωB97M-V_kJ_per_mol": 52.3, "log10_of_the_rate_per_second_with_1_mol_per_L_of_etchant": {"ωB97M-V": 5.1, "PBE0-D3(BJ)": 5.4, "r²SCAN-D4": 6.2, "LC-ωPBE-D3(BJ)": 5.3, "ωB97M-V in C-PCM": 3.4}}, {"celsius": 160, "barrier_by_ωB97M-V_kJ_per_mol": 54.3, "log10_of_the_rate_per_second_with_1_mol_per_L_of_etchant": {"ωB97M-V": 6.4, "PBE0-D3(BJ)": 6.7, "r²SCAN-D4": 7.3, "LC-ωPBE-D3(BJ)": 6.5, "ωB97M-V in C-PCM": 5.0}}], "another_path": {"mechanism": "binding first: the metal takes a new group, beside its waters or in place of one, and the bond breaks afterwards", "points": ["the reactants' complex", "saddle 1", "intermediate 1", {"point": "saddle 4", "what": "Between the two ends of its descents, H33 moves from O10 to O5.", "unstable_mode_per_cm": "756i", "that_mode_mostly_changes": ["O10–H33", "O5–H33"], "free_energy_at_25_C_kJ_per_mol": {"ωB97M-V": -138.3, "PBE0-D3(BJ)": -121.5, "r²SCAN-D4": -141.8, "LC-ωPBE-D3(BJ)": -133.8, "ωB97M-V in C-PCM": -151.0}, "energy_without_thermal_terms_by_ωB97M-V_kJ_per_mol": -225.9, "note": "By ωB97M-V, with the thermal terms, it lies under a neighbouring minimum, and so is no barrier from that side.", "centre": "Sc6", "centre's_charge": 1.43, "centre's_neighbours": [{"atoms": "Sc6–O5", "group": "OH₂(Sc), which leaves", "length_ang": 2.231, "bond_order": 0.29, "charge": -0.78, "hydrogen_bonds_accepted": 0}, {"atoms": "Sc6–O7", "group": "OH₂", "length_ang": 2.22, "bond_order": 0.32, "charge": -0.69, "hydrogen_bonds_accepted": 0, "angle_from_the_leaving_atom": 82}, {"atoms": "Sc6–F9", "group": "F", "length_ang": 1.919, "bond_order": 0.69, "charge": -0.59, "hydrogen_bonds_accepted": 0, "angle_from_the_leaving_atom": 167}, {"atoms": "Sc6–O14", "group": "O(P)", "length_ang": 2.037, "bond_order": 0.56, "charge": -0.98, "hydrogen_bonds_accepted": 0, "angle_from_the_leaving_atom": 84}, {"atoms": "Sc6–O16", "group": "OH₂", "length_ang": 2.174, "bond_order": 0.35, "charge": -0.75, "hydrogen_bonds_accepted": 0, "angle_from_the_leaving_atom": 79}, {"atoms": "Sc6–O17", "group": "OH₂", "length_ang": 2.163, "bond_order": 0.37, "charge": -0.73, "hydrogen_bonds_accepted": 0, "angle_from_the_leaving_atom": 96}], "other_changing_bonds": [{"atoms": "O5–H33", "length_ang": 1.207, "bond_order": 0.41}, {"atoms": "O10–H33", "length_ang": 1.211, "bond_order": 0.41}]}, {"point": "intermediate 3", "what": "an intermediate with the bond whole, and a new group other than water on the metal", "molecules": "Sc₂H₁₆PO₁₃F", "free_energy_at_25_C_kJ_per_mol": {"ωB97M-V": -131.9, "PBE0-D3(BJ)": -114.7, "r²SCAN-D4": -133.0, "LC-ωPBE-D3(BJ)": -126.7, "ωB97M-V in C-PCM": -137.3}, "energy_without_thermal_terms_by_ωB97M-V_kJ_per_mol": -227.8, "centre": "Sc6", "centre's_charge": 1.43, "centre's_neighbours": [{"atoms": "Sc6–O5", "group": "OH₂(Sc), which leaves", "length_ang": 2.295, "bond_order": 0.24, "charge": -0.71, "hydrogen_bonds_accepted": 0}, {"atoms": "Sc6–O3", "group": "OH₂", "length_ang": 2.219, "bond_order": 0.32, "charge": -0.7, "hydrogen_bonds_accepted": 0, "angle_from_the_leaving_atom": 81}, {"atoms": "Sc6–O7", "group": "OH₂", "length_ang": 2.16, "bond_order": 0.37, "charge": -0.73, "hydrogen_bonds_accepted": 0, "angle_from_the_leaving_atom": 96}, {"atoms": "Sc6–F9", "group": "F", "length_ang": 1.912, "bond_order": 0.71, "charge": -0.59, "hydrogen_bonds_accepted": 0, "angle_from_the_leaving_atom": 167}, {"atoms": "Sc6–O14", "group": "O(P)", "length_ang": 2.013, "bond_order": 0.61, "charge": -0.98, "hydrogen_bonds_accepted": 0, "angle_from_the_leaving_atom": 82}, {"atoms": "Sc6–O16", "group": "OH₂", "length_ang": 2.173, "bond_order": 0.35, "charge": -0.75, "hydrogen_bonds_accepted": 0, "angle_from_the_leaving_atom": 77}]}, {"point": "saddle 5", "what": "Between the two ends of its descents, Sc6–O5 breaks.", "unstable_mode_per_cm": "129i", "that_mode_mostly_changes": ["O5–Sc6"], "free_energy_at_25_C_kJ_per_mol": {"ωB97M-V": -111.1, "PBE0-D3(BJ)": -93.1, "r²SCAN-D4": -111.3, "LC-ωPBE-D3(BJ)": -103.1, "ωB97M-V in C-PCM": -129.6}, "energy_without_thermal_terms_by_ωB97M-V_kJ_per_mol": -206.8, "centre": "Sc6", "centre's_charge": 1.4, "centre's_neighbours": [{"atoms": "Sc6–O5", "group": "OH₂(Sc), which leaves", "length_ang": 2.95, "bond_order": 0.06, "charge": -0.7, "hydrogen_bonds_accepted": 0}, {"atoms": "Sc6–O7", "group": "OH", "length_ang": 1.938, "bond_order": 0.85, "charge": -0.89, "hydrogen_bonds_accepted": 0, "angle_from_the_leaving_atom": 167}, {"atoms": "Sc6–F9", "group": "F", "length_ang": 1.959, "bond_order": 0.58, "charge": -0.63, "hydrogen_bonds_accepted": 1, "angle_from_the_leaving_atom": 63}, {"atoms": "Sc6–O14", "group": "O(P)", "length_ang": 2.059, "bond_order": 0.53, "charge": -0.99, "hydrogen_bonds_accepted": 0, "angle_from_the_leaving_atom": 74}, {"atoms": "Sc6–O16", "group": "OH₂", "length_ang": 2.225, "bond_order": 0.3, "charge": -0.73, "hydrogen_bonds_accepted": 0, "angle_from_the_leaving_atom": 96}, {"atoms": "Sc6–O17", "group": "OH₂", "length_ang": 2.167, "bond_order": 0.35, "charge": -0.76, "hydrogen_bonds_accepted": 0, "angle_from_the_leaving_atom": 78}]}, "the products' complex"], "barrier_at_25_C_kJ_per_mol": {"ωB97M-V": 52.1, "PBE0-D3(BJ)": 44.7, "r²SCAN-D4": 43.9, "LC-ωPBE-D3(BJ)": 49.1, "ωB97M-V in C-PCM": 62.5}}, "net_reaction": {"about": "That bond's reaction with the neutral reagent, between separate molecules in the continuum with no explicit water, each at 1 mol/L but for water, which is pure. The form of [OH][Sc]([OH])(<-[OH2])[O][Sc]([OH])(<-[OH2])[F] that is used has OH(Sc) and OH(Sc)(Sc) in place of the named form's O(Sc)(Sc) and OH₂(Sc), since none was found that is clearly lower by ωB97M-V. Against eight measured equilibria, ωB97M-V's net reactions are 28 kJ/mol (109%) too favourable for the four in which HF replaces a borate's OH, and 6 (47%) off on average for the rest.", "smiles": "O=P(O)(O)O + [OH][Sc]([OH])(<-[OH2])[O][Sc]([OH])(<-[OH2])[F] >> O=P(O)(O)[O][Sc]([OH])(<-[OH2])[F] + [OH][Sc]([OH])([OH])<-[OH2]", "free_energy_at_25_C_kJ_per_mol": {"ωB97M-V": -14.3, "PBE0-D3(BJ)": -11.9, "r²SCAN-D4": -11.5, "LC-ωPBE-D3(BJ)": -14.9, "CCSD(T)": -14.6, "ωB97M-V in C-PCM": 3.3}, "energy_without_thermal_terms_by_ωB97M-V_kJ_per_mol": -12.0}, "other_saddles_or_held_points": {"about": "These are the structures' own B3LYP-D4 energies, with no thermal terms, above the reactants' complex. None is on the paths above.", "list": [{"between": ["intermediate 1", "an intermediate with the bond whole, and a new group other than water on the metal"], "is_a_saddle": true, "energy_kJ_per_mol": 12.4, "changing_bonds_ang": ["O–H 1.32", "O–H 1.13"]}, {"between": ["the products' complex", "intermediate 1"], "is_a_saddle": true, "energy_kJ_per_mol": 16.6, "changing_bonds_ang": ["O–Sc 2.94"]}, {"between": ["the reactants' complex", "an intermediate with the bond whole, and a new group other than water on the metal"], "is_a_saddle": true, "energy_kJ_per_mol": 48.4, "changing_bonds_ang": ["Sc–O 3.04"]}]}, "starts_in_the_search": 10204, "series": ["M(OH)F(H₂O)–OM(OH)₂(H₂O), in which what changes is the element M", "Sc(OH)F(H₂O)–OSc(OH)₂(H₂O) with each etchant"], "structures_ang": {"the separate cluster": ["O 1.640 -1.200 -2.056", "Sc 1.354 0.301 -0.871", "O 2.395 1.868 -1.293", "O 1.647 -0.334 1.131", "O -0.656 0.709 -0.773", "Sc -1.919 0.126 0.752", "O -3.377 -0.952 0.058", "O -0.684 -0.930 1.917", "F -2.550 1.676 1.696", "H 2.375 -1.368 -2.662", "H 3.114 1.994 -1.928", "H 2.114 0.226 1.771", "H 0.742 -0.618 1.553", "H -4.328 -0.797 0.132", "H -1.057 1.171 -1.527", "H -0.810 -1.872 2.100"], "the reactants' complex": ["O 1.633 0.893 -2.286", "Sc -0.030 1.833 -1.286", "O 0.010 3.586 -2.076", "O -1.312 0.492 -2.337", "O 1.014 1.522 0.445", "Sc 1.946 -0.268 1.040", "O 0.716 -1.544 -0.272", "O -1.725 2.140 0.015", "F 3.127 0.466 2.381", "O -3.071 -0.696 -0.948", "P -2.630 -1.195 0.426", "O -1.648 -2.352 0.390", "O -3.941 -1.826 1.158", "O -2.130 -0.032 1.306", "O 2.521 -2.272 1.854", "O 3.161 -0.225 -0.591", "O 0.211 -0.400 2.419", "H 2.319 0.415 -1.672", "H 0.084 4.447 -1.641", "H -2.035 -0.010 -1.789", "H -0.936 -0.138 -2.971", "H -0.208 -1.874 -0.009", "H -1.949 1.301 0.558", "H -2.554 2.460 -0.373", "H 0.663 -1.285 -1.205", "H 1.518 0.354 -3.083", "H -4.674 -1.194 1.234", "H 4.005 0.243 -0.520", "H 0.707 2.058 1.193", "H 2.405 -3.060 1.299", "H 0.153 -1.173 3.001", "H -0.708 -0.275 2.015", "H 3.360 -2.392 2.327"], "saddle 1": ["O 2.854 0.818 -2.370", "Sc 1.077 0.507 -1.660", "O -0.094 -2.769 -0.556", "O 0.258 1.446 -3.516", "O 1.507 -0.421 0.160", "Sc 0.545 -1.945 1.158", "O 0.973 -0.806 2.998", "O -1.101 0.280 -1.304", "F 1.701 -3.333 1.778", "O -0.452 1.313 3.186", "P -1.394 1.519 2.014", "O -1.022 2.666 1.086", "O -2.807 1.912 2.727", "O -1.639 0.219 1.222", "O 0.872 2.371 -0.595", "O -1.430 -2.164 2.073", "O 0.804 -1.467 -2.543", "H 3.216 1.166 -3.195", "H -0.448 -3.663 -0.661", "H 0.805 2.070 -4.019", "H -0.640 1.815 -3.508", "H 0.927 -1.290 3.836", "H -1.536 -0.483 -1.715", "H -1.348 0.251 -0.320", "H 0.416 0.043 3.119", "H -2.043 -2.776 1.637", "H -3.508 2.115 2.087", "H -1.746 -1.224 1.852", "H 1.008 3.213 -1.054", "H 1.598 -1.887 -2.909", "H 0.437 -2.097 -1.815", "H 2.101 0.096 0.727", "H 0.109 2.503 0.080"], "intermediate 1": ["O 1.540 0.949 0.668", "Sc 1.378 -1.274 1.043", "O 1.610 -3.157 1.389", "O 2.245 -1.326 -0.963", "O -0.551 -1.217 0.308", "Sc -1.944 0.353 0.204", "O -0.947 1.249 1.759", "O -3.412 2.041 -0.008", "F -3.393 -0.526 1.175", "O 1.403 0.878 -2.044", "P -0.057 1.020 -2.471", "O -0.129 2.235 -3.548", "O -0.641 -0.173 -3.198", "O -0.932 1.441 -1.275", "O -2.725 -0.686 -1.649", "O 3.354 -0.868 1.989", "O 0.445 -0.590 2.912", "H -1.312 2.014 2.225", "H 2.300 -3.789 1.624", "H 2.127 -2.128 -1.493", "H 1.936 -0.543 -1.523", "H 4.023 -1.566 2.060", "H -3.346 2.635 -0.772", "H -4.360 1.897 0.144", "H 1.507 1.111 -0.311", "H 3.831 -0.042 1.808", "H -2.970 -1.621 -1.588", "H 0.290 3.053 -3.233", "H -0.824 -2.005 -0.184", "H 0.702 1.333 1.032", "H 1.023 -0.264 3.618", "H -0.165 0.181 2.646", "H -2.004 -0.616 -2.344"], "saddle 2": ["O 3.986 0.483 0.194", "Sc 1.920 0.709 0.968", "O 2.732 1.555 2.518", "O 1.469 2.508 -0.164", "O -0.057 0.700 1.554", "Sc -1.718 -0.500 1.064", "O -3.247 -1.788 0.089", "O 1.600 -0.279 -1.004", "F -0.495 -2.068 1.053", "O -2.708 1.514 -2.641", "P -1.617 1.265 -1.473", "O -0.777 2.518 -1.463", "O -2.405 1.029 -0.165", "O -0.848 -0.021 -1.791", "O 1.911 -1.369 1.709", "O -2.424 -2.093 -2.414", "O -2.709 -0.410 2.732", "H 4.230 0.234 -0.711", "H 3.645 1.800 2.714", "H 2.155 2.881 -0.739", "H 0.601 2.519 -0.693", "H -3.017 -2.013 -0.860", "H 0.650 -0.193 -1.339", "H 1.820 -1.222 -1.050", "H -3.452 -2.628 0.529", "H -1.762 -1.362 -2.267", "H -0.349 1.569 1.870", "H 2.599 -1.975 1.393", "H 1.033 -1.782 1.479", "H -1.900 -2.894 -2.564", "H 4.776 0.855 0.614", "H -2.317 -0.315 3.611", "H -3.325 0.772 -2.756"], "intermediate 2": ["O 1.305 1.175 1.510", "Sc 1.549 -1.032 1.498", "O 2.155 -2.837 1.867", "O 2.860 -0.505 -0.139", "O 0.086 -1.471 0.081", "Sc -1.408 -0.165 -0.582", "O -2.513 -1.977 -1.210", "O -0.166 -0.884 2.886", "F -2.032 0.048 1.292", "O 1.904 1.115 -1.874", "P 0.406 1.394 -1.977", "O 0.082 2.585 -2.863", "O -0.400 0.115 -2.407", "O -0.219 1.583 -0.525", "O 2.949 -0.396 3.120", "O -2.554 2.866 -2.976", "O -3.171 0.852 -1.401", "H 0.718 1.443 0.729", "H 2.838 -3.177 2.459", "H 3.282 -1.231 -0.623", "H 2.469 0.137 -0.848", "H -3.451 -1.953 -1.455", "H -0.453 -1.708 3.312", "H -0.958 -0.532 2.396", "H -2.353 -2.839 -0.794", "H -1.550 2.797 -2.988", "H 0.465 -1.952 -0.671", "H -2.834 2.711 -3.891", "H 3.309 0.504 3.160", "H 0.920 1.580 2.301", "H -3.894 1.111 -0.810", "H -2.991 1.634 -2.012", "H 3.650 -0.989 3.434"], "saddle 3": ["O 1.480 1.146 0.729", "Sc 1.333 -1.021 1.269", "O 1.631 -2.733 2.179", "O 2.550 -1.241 -0.553", "O -0.209 -1.510 0.055", "Sc -2.109 0.391 -0.664", "O -1.864 1.000 1.259", "O -0.134 -0.225 2.650", "F -3.970 0.379 -1.226", "O 1.248 -0.426 -2.681", "P -0.007 0.390 -2.561", "O 0.000 1.345 -3.863", "O -1.342 -0.384 -2.534", "O -0.118 1.276 -1.299", "O -2.493 2.577 -1.174", "O 3.183 -0.343 2.354", "O -2.701 -1.559 0.268", "H 0.890 1.279 -0.077", "H 2.288 -2.916 2.864", "H 2.083 -0.917 -1.387", "H 3.433 -0.841 -0.554", "H 3.816 -0.975 2.729", "H -0.578 -0.851 3.242", "H -0.877 0.285 2.130", "H -1.751 1.948 1.416", "H 3.694 0.435 2.081", "H -3.241 2.760 -1.763", "H -0.785 1.914 -3.926", "H 0.002 -1.936 -0.788", "H 1.175 1.782 1.394", "H -3.173 -2.183 -0.304", "H -1.735 -1.852 0.307", "H -1.716 3.003 -1.572"], "the products' complex": ["O -3.140 1.176 -2.218", "Sc 2.509 -0.089 -0.046", "O 1.302 -1.551 -0.762", "O 2.109 1.295 -1.487", "O 2.620 -1.047 1.970", "Sc -1.800 0.960 -0.459", "O -0.238 2.168 -1.269", "O 4.386 -0.439 -0.412", "F -2.620 2.525 0.294", "O -2.247 -1.283 2.474", "P -0.822 -1.063 2.013", "O 0.238 -0.993 3.093", "O -0.483 -2.279 1.021", "O -0.742 0.230 1.119", "O -3.366 -0.409 0.258", "O 1.612 1.460 1.273", "O -0.919 -0.578 -1.776", "H -2.858 0.868 -3.094", "H 1.672 -2.300 -1.253", "H 2.307 1.072 -2.408", "H 1.950 1.510 2.181", "H -0.181 3.096 -0.999", "H 4.958 -1.001 0.129", "H -0.051 -0.981 -1.450", "H 0.744 1.819 -1.390", "H 0.666 1.154 1.350", "H 0.253 -2.068 0.363", "H -3.633 2.000 -2.362", "H -4.296 -0.136 0.268", "H 2.955 -1.956 1.996", "H -1.483 -1.319 -2.043", "H -3.139 -0.787 1.163", "H 1.736 -1.055 2.462"], "saddle 4": ["O 0.336 -2.049 -0.482", "Sc 1.626 -0.434 -0.647", "O 0.954 0.486 -2.325", "O 2.856 1.426 -0.212", "O -0.011 0.825 0.369", "Sc -2.142 0.649 -0.270", "O -2.293 2.564 0.845", "O 3.170 -1.430 -1.339", "F -3.957 0.943 -0.821", "O -0.161 -0.116 2.581", "P -1.367 -1.111 2.459", "O -0.783 -2.463 1.841", "O -2.008 -1.429 3.768", "O -2.320 -0.507 1.398", "O 2.252 -0.791 1.518", "O -1.277 1.630 -2.007", "O -1.893 -1.201 -1.362", "H 0.637 -2.895 -0.844", "H -1.802 1.660 -2.820", "H 3.193 1.929 -0.971", "H 3.599 1.347 0.406", "H -3.160 2.867 1.159", "H 4.026 -1.090 -1.630", "H 1.426 0.504 -3.167", "H -1.670 2.731 1.572", "H -0.359 1.205 -2.243", "H -1.868 -1.124 -2.328", "H -0.326 -2.330 0.941", "H 1.475 -0.687 2.119", "H 0.292 1.746 0.362", "H -1.002 -1.632 -1.079", "H 2.610 -1.675 1.691", "H -0.050 0.453 1.517"], "intermediate 3": ["O 2.194 -1.178 1.264", "Sc 1.761 0.056 -0.587", "O -2.724 1.692 1.570", "O 1.034 1.585 -1.700", "O -0.143 0.614 0.723", "Sc -2.232 0.465 -0.213", "O -1.625 -0.663 -1.952", "O 3.456 -0.352 -1.466", "F -4.030 0.739 -0.803", "O -2.038 -3.207 2.445", "P -1.309 -2.241 1.563", "O -0.254 -1.369 2.276", "O -0.545 -3.097 0.439", "O -2.264 -1.281 0.790", "O 2.676 1.610 0.791", "O -1.372 2.191 -1.214", "O 0.668 -1.541 -1.312", "H 1.344 -1.406 1.736", "H -2.181 1.596 2.369", "H -0.384 2.023 -1.487", "H 1.541 2.052 -2.377", "H -0.689 -1.062 -1.794", "H 4.276 0.160 -1.443", "H -3.645 1.736 1.874", "H -0.050 -2.522 -0.230", "H -1.836 2.532 -1.993", "H -1.578 -0.168 -2.785", "H 2.635 -2.021 1.079", "H 3.375 1.333 1.405", "H 0.029 1.477 1.132", "H 1.096 -2.104 -1.973", "H 2.986 2.438 0.390", "H -0.174 -0.088 1.482"], "saddle 5": ["O 0.890 -2.007 -0.267", "Sc 1.883 -0.165 -0.899", "O 0.663 0.024 -2.493", "O 2.972 1.766 -1.117", "O 0.427 1.198 0.091", "Sc -2.472 0.709 -0.154", "O -4.403 0.839 -0.255", "O 3.440 -1.040 -1.660", "F -1.891 2.581 -0.166", "O 0.387 0.321 2.617", "P -0.884 -0.510 2.505", "O -0.703 -1.862 1.828", "O -1.412 -0.867 3.986", "O -1.996 0.306 1.809", "O 2.567 -0.287 1.242", "O -2.336 -1.507 -0.280", "O -1.807 0.496 -2.206", "H 0.334 -1.966 0.571", "H 0.893 -0.369 -3.346", "H 2.722 2.516 -0.553", "H 3.941 1.765 -1.157", "H -2.002 -1.923 -1.090", "H 4.299 -0.740 -1.982", "H -2.031 1.233 -2.796", "H -4.906 1.665 -0.267", "H -1.780 -1.847 0.472", "H -1.518 -0.091 4.561", "H 0.328 -2.424 -0.938", "H 1.816 -0.154 1.890", "H -0.028 2.020 -0.167", "H -0.798 0.297 -2.357", "H 3.007 -1.113 1.497", "H 0.398 1.134 1.081"]}, "run_times": ["search by a learned potential (OrbMol-v2) plus a model of solvation (33 atoms): 812 s on 32 vCPUs (AMD EPYC).", "convergence of saddles, with the descents to their ends, by B3LYP-D4 in C-PCM water, in PySCF, 15 runs (33 atoms): 700 to 2,126 s each on 16 vCPUs (AMD EPYC, Intel Xeon).", "relaxation of the lowest candidates by B3LYP-D4 in C-PCM water, in PySCF, 12 runs (33 atoms): 96 to 1,784 s each on 16 vCPUs (AMD EPYC, Intel Xeon).", "search by a learned potential (OrbMol-v2) plus a model of solvation, 8 runs (14 to 33 atoms): 80 to 2,581 s each on 16 vCPUs (AMD EPYC, Intel Xeon).", "vibrations by B3LYP-D4 in C-PCM water, in PySCF, 22 runs (33 atoms): 764 to 1,793 s each on 32 vCPUs (AMD EPYC, Intel Xeon).", "def2-TZVPD single points in PySCF, in four functionals in SMD water, and in ωB97M-V also in C-PCM and a vacuum, 24 runs (33 atoms): 789 to 1,979 s each on 16 vCPUs (AMD EPYC, Intel Xeon).", "relaxation of the lowest candidates by B3LYP-D4 in C-PCM water, in PySCF, 3 runs (14 to 16 atoms): 242 to 351 s each on 8 vCPUs (AMD EPYC).", "vibrations by B3LYP-D4 in C-PCM water, in PySCF, 5 runs (14 to 17 atoms): 176 to 435 s each on 16 vCPUs (AMD EPYC, Intel Xeon).", "def2-TZVPD single points in PySCF, in four functionals in SMD water, and in ωB97M-V also in C-PCM and a vacuum, 7 runs (8 to 17 atoms): 127 to 741 s each on 4 vCPUs (AMD EPYC, Intel Xeon).", "relaxation of the lowest candidates by B3LYP-D4 in C-PCM water, in PySCF, 4 runs (8 to 17 atoms): 66 to 276 s each on 4 vCPUs (AMD EPYC, Intel Xeon).", "search by a learned potential (OrbMol-v2) plus a model of solvation, 2 runs (8 to 10 atoms): 161 to 258 s each on 4 vCPUs (AMD EPYC).", "vibrations by B3LYP-D4 in C-PCM water, in PySCF, 2 runs (8 to 10 atoms): 79 to 135 s each on 4 vCPUs (AMD EPYC)."]}